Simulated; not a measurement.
{"formula": "CrZr2Se4", "space_group": "C2/m", "property": "band gap", "method": {"name": "HSE06, without phonons or spin–orbit coupling", "program": "dft", "known_error": "In our tests HSE06 left no gap in two magnets that are measured to have one of about 1 eV or more."}, "notes": ["The calculation keeps the crystal's symmetry, so it could miss a gap that needs orbitals or charges to order, or atoms to pair.", "The remaining notes are on the crystal's structure and ground state.", "Without a U, r²SCAN can turn an insulating sulfide or selenide with moments into a metal, as r²SCAN did GaV₄S₈ in our tests, though most such metals had no gap in HSE06 either.", "r²SCAN can give a metal moments that are too large, or that the real one lacks, and can choose the wrong order.", "r²SCAN puts the magnetic metals Cr, Fe and Co too low in energy beside many of their compounds, so this crystal's energy above the hull may be too high."], "structure": {"cell": {"a": 14.355, "b": 3.745, "c": 6.473, "beta": 117}, "sites": [["Cr", "2a", 0, 0, 0], ["Zr", "4i", 0.2547, 0, 0.262], ["Se", "4i", 0.1188, 0, 0.4473], ["Se", "4i", 0.3771, 0, 0.0418]], "relaxed_in": "r²SCAN", "starting_structure": "a calculated one from the Alexandria database"}, "values": {"band_gap_eV": 0.0}, "ground_state": {"method": "r²SCAN", "program": "dft", "energy_above_hull_meV_per_atom": 12, "band_gap_eV": 0.0, "magnetic_order": "antiferromagnetic"}, "run_times": {"this_property": ["HSE06 single point with band energies (14 atoms, 70 k-points, bands at 13 k-points, spin-polarised): 2.4 min on 16 vCPUs (AMD EPYC).", "HSE06 single point with band energies (14 atoms, 70 k-points, bands at 13 k-points, spin-polarised): 89 s on 32 vCPUs (AMD EPYC).", "PBEsol+U single point, 2 runs (14 atoms, 8 k-points, spin-polarised): 7 to 10 s each on 4 vCPUs (AMD EPYC).", "PBEsol+U search for the lowest filling of the orbitals (14 atoms, 8 k-points, spin-polarised, light settings): 91 s on 4 vCPUs (AMD EPYC).", "Together these used 92 vCPU-minutes."]}}